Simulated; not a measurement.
{"formula": "C27H29NO6S", "space_group": "P1", "property": "Bader charges", "method": {"name": "r²SCAN+rVV10, with Bader's analysis of the density", "program": "our DFT code", "known_error": "In our tests on over 100 crystals, our DFT code's and VASP's mean charges of an element differed by 0.01 e in the median, and by about 0.3 e at most, in perchlorates, where our DFT code's match a calculation with all the electrons."}, "notes": ["Sites are numbered by element in the order of the structure's list, and are given only where an element's atoms differ by 0.05 e or more.", "A Bader charge is not an oxidation state: in a salt it's usually smaller, and in an alloy it also counts how the atoms share the space.", "Our own script averages the atoms' charges, and gives any maximum of the density on a bond between two like atoms of a non-metal or metalloid to those atoms.", "The remaining notes are on the crystal's structure and ground state.", "In a crystal of molecules, the gap in r²SCAN+rVV10 was typically 35 to 45% narrower than by G₀W₀ in our tests."], "structure": {"cell": {"a": 5.665, "b": 8.116, "c": 12.896, "alpha": 89.5, "beta": 79.7, "gamma": 80.24}, "sites": [["C", "1a", 0, 0, 0], ["C", "1a", -0.0041, 0.5889, 0.4776], ["C", "1a", 0.0436, 0.8377, 0.9576], ["C", "1a", 0.0564, 0.5486, 0.2612], ["C", "1a", 0.1405, 0.0393, 0.0826], ["C", "1a", 0.1163, 1.0014, 0.6062], ["C", "1a", 0.2019, 0.4278, 0.3271], ["C", "1a", 0.183, 0.0188, 0.4983], ["C", "1a", 0.2476, 0.2545, 0.2768], ["C", "1a", 0.2524, 0.0558, 0.675], ["C", "1a", 0.3123, 0.2601, 0.1536], ["C", "1a", 0.3662, 0.431, 0.1162], ["C", "1a", 0.3854, 0.0928, 0.4604], ["C", "1a", 0.4537, 0.1298, 0.6359], ["C", "1a", 0.4524, 0.6261, 0.7008], ["C", "1a", 0.5208, 0.1503, 0.528], ["C", "1a", 0.5459, 0.5174, 0.7731], ["C", "1a", 0.5981, 0.6536, 0.6056], ["C", "1a", 0.662, 0.6015, 0.0892], ["C", "1a", 0.6854, 0.0736, 0.8947], ["C", "1a", 0.7278, 0.9113, 0.8539], ["C", "1a", 0.7872, 0.4366, 0.7504], ["C", "1a", 0.8229, 0.1183, 0.966], ["C", "1a", 0.838, 0.5712, 0.5824], ["C", "1a", 0.9102, 0.794, 0.8849], ["C", "1a", 0.9325, 0.4635, 0.6552], ["C", "1a", 1.0003, 0.7195, 0.3148], ["H", "1a", -0.0418, 0.272, 0.1344], ["H", "1a", -0.0407, 0.944, 0.6367], ["H", "1a", 0.0767, 0.9759, 0.1557], ["H", "1a", 0.0816, 0.2006, 0.2982], ["H", "1a", 0.0788, 0.975, 0.4445], ["H", "1a", 0.1195, 0.3996, 0.6365], ["H", "1a", 0.1716, 0.7651, 0.3164], ["H", "1a", 0.1695, 0.6284, 0.4859], ["H", "1a", 0.1819, 0.7451, 0.9834], ["H", "1a", 0.1998, 0.0402, 0.7592], ["H", "1a", 0.332, 0.9834, 0.0575], ["H", "1a", 0.2656, 0.6904, 0.7185], ["H", "1a", 0.3736, 0.4703, 0.3332], ["H", "1a", 0.3731, 0.4336, 0.0306], ["H", "1a", 0.4795, 0.1717, 0.1259], ["H", "1a", 0.4306, 0.496, 0.8471], ["H", "1a", 0.5595, 0.1735, 0.6889], ["H", "1a", 0.5265, 0.7385, 0.5492], ["H", "1a", 0.5624, 0.7147, 0.1324], ["H", "1a", 0.6274, 0.6062, 0.0082], ["H", "1a", 0.5424, 0.1661, 0.8721], ["H", "1a", 0.6758, 0.2093, 0.4967], ["H", "1a", 0.6206, 0.8753, 0.7989], ["H", "1a", 0.8558, 0.5929, 0.0877], ["H", "1a", 0.7917, 0.2459, 0.9963], ["H", "1a", 0.8624, 0.3519, 0.8063], ["H", "1a", 0.8835, 0.8079, 0.2741], ["H", "1a", 0.8851, 0.5029, 0.2593], ["H", "1a", 0.9445, 0.6672, 0.8533], ["O", "1a", 0.0532, 0.4269, 0.4286], ["O", "1a", 0.1808, 0.5653, 0.1566], ["O", "1a", 0.4734, 0.9479, 0.2741], ["O", "1a", 0.591, 0.4544, 0.1386], ["O", "1a", 0.7055, 0.1719, 0.3042], ["O", "1a", 0.8685, 0.7069, 0.4187], ["N", "1a", 0.1283, 0.2177, 0.0986], ["S", "1a", 0.4788, 0.1072, 0.3228]], "relaxed_in": "r²SCAN+rVV10", "starting_structure": "a measured one from the Crystallography Open Database"}, "values": {"mean_charges_e": {"C": 0.14, "H": 0.07, "O": -1.21, "N": -1.11, "S": 2.59}, "charges_of_unlike_sites_e": {"C1": -0.03, "C2": 1.02, "C3": -0.05, "C4": 0.5, "C5": 0.38, "C6": -0.02, "C7": 0.5, "C8": -0.02, "C9": -0.16, "C10": -0.04, "C11": 0.4, "C12": 1.06, "C13": -0.21, "C14": -0.03, "C15": -0.04, "C16": -0.01, "C17": -0.05, "C18": -0.04, "C19": 0.42, "C20": -0.05, "C21": -0.05, "C22": -0.05, "C23": -0.06, "C24": -0.02, "C25": -0.05, "C26": -0.04, "C27": 0.48, "H1": 0.4, "H2": 0.07, "H3": 0.03, "H4": 0.13, "H5": 0.09, "H6": 0.07, "H7": 0.05, "H8": 0.03, "H9": 0.05, "H10": 0.07, "H11": 0.04, "H12": 0.05, "H13": 0.06, "H14": 0.03, "H15": 0.06, "H16": 0.03, "H17": 0.07, "H18": 0.08, "H19": 0.06, "H20": 0.01, "H21": 0.04, "H22": 0.11, "H23": 0.06, "H24": 0.08, "H25": 0.06, "H26": 0.05, "H27": 0.08, "H28": 0.05, "H29": 0.05, "O1": -1.1, "O2": -1.14, "O3": -1.38, "O4": -1.14, "O5": -1.38, "O6": -1.13}, "mean_basin_volumes_Å3": {"C": 9.8, "H": 6.4, "O": 15.1, "N": 13.3, "S": 6.8}}, "ground_state": {"method": "r²SCAN+rVV10", "program": "our DFT code", "energy_above_hull_meV_per_atom": 219, "magnetic_order": "none"}, "notes_on_the_results": {"notes": ["The basins leave out 3% of the cell, where the density is under 0.001 electrons per bohr³.", "The remaining notes are on the crystal's structure and ground state.", "Its volume ends 6% smaller than in the measured structure from which it began. The calculation leaves out thermal and zero-point expansion."]}, "run_times": {"this_property": ["Our DFT code, r²SCAN+rVV10 single point with Bader charges (64 atoms, 80 k-points): 85 s on 16 vCPUs (Intel Xeon)."]}}